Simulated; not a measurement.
{"formula": "MgAl7", "space_group": "Fm-3m", "property": "electric field gradients and quadrupole couplings", "method": {"name": "r²SCAN", "program": "dft", "known_error": "In our tests on 74 crystals, 83 quadrupole couplings of various elements lay typically 10% from the measured ones, and within 25% four times in five, though small ones can be far off."}, "notes": ["The gradients are for atoms at rest. Vzz is the tensor's principal value of largest size. A coupling is the size of eQVzz/h, for the isotope's tabulated quadrupole moment Q (Stone, IAEA, INDC(NDS)-0833, 2021). A site's number counts its element's sites in the structure's order."], "values": {"sites": {"Mg": {"Vzz_1e21_V_per_m2": 0.0}, "Al1": {"Vzz_1e21_V_per_m2": 0.0}, "Al2": {"Vzz_1e21_V_per_m2": -0.45, "asymmetry": 0.46, "Vzz_axis": "along ⟨110⟩ (towards a neighbouring Mg)", "isotope": "27Al", "quadrupole_coupling_size_MHz": 1.58, "highest_NQR_line_MHz": 0.457}}}, "structure": {"cell": {"a": 8.095}, "sites": [["Mg", "4a", 0, 0, 0], ["Al", "4b", 0.5, 0.5, 0.5], ["Al", "24d", 0, 0.25, 0.25]], "relaxed_in": "r²SCAN", "starting_structure": "a calculated one from the Alexandria database"}, "ground_state": {"method": "r²SCAN", "program": "dft", "energy_above_hull_meV_per_atom": 20, "magnetic_order": "none"}, "notes_on_the_results": {"notes": ["By Löwdin's projections, Al2's p orbital along the axis of Vzz holds 0.85 electrons, and the two across it 0.69 each on average. These counts move charge from anions to cations, so they compare only between sites with like neighbours, and to about 0.03 electron. In our tests an imbalance of under 0.2 electron followed the gradient poorly."]}, "run_times": {"this_property": ["r²SCAN single point with electric field gradients, 2 runs (8 atoms): 5 s (11×11×11 k-mesh) and 7 s (14×14×14 k-mesh) on 4 vCPUs (AMD EPYC).", "r²SCAN single point (8 atoms, 9×9×9 k-mesh): 5 s on 4 vCPUs (AMD EPYC).", "Together these used 68 vCPU-seconds."]}}